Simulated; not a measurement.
{"defect": "W in place of Ga", "place": "0.9 Å into the amorphous InGa₃Zn₂O₈ from interface 2, amorphous InGa₃Zn₂O₈ over amorphous HfO₂", "stack": "amorphous HfO₂ on amorphous InGa₃Zn₂O₈", "series": ["an impurity on one Ga site of amorphous InGa₃Zn₂O₈ (at atom Ga31) in a stack of amorphous HfO₂ on amorphous InGa₃Zn₂O₈, by its element"], "model": "The clean cell has 260 atoms and is 11.0 × 11.0 Å in the plane. It repeats 14 Å of amorphous InGa₃Zn₂O₈ and 12 Å of amorphous HfO₂, with no vacuum. The periodic stack has 14 Å of amorphous InGa₃Zn₂O₈ and 12 Å of amorphous HfO₂, with two abrupt interfaces and no hydrogen. Both glasses were melted and quenched together, with walls to keep their cations from mixing, on the learned potential NEP89, and then annealed on the learned potential PET-MAD, while a restraint kept the layers from polarising along the normal. This one was chosen from 8 that r²SCAN relaxed, by their energies, gaps, built-in fields and odd coordinations. It was quenched as InGaZnO₄, and Ga then replaced half of the In, evenly in depth and on the sites with fewer neighbours. r²SCAN aged it by keeping whichever of 601 local disturbances lowered it, and relaxed its atoms and its period at a fixed area. The glass rearranged on that replacement, with atoms moving by up to 2.3 Å, so a site may have other neighbours than in the InGaZnO₄ stack. It is one model of many possible local structures.", "method": "Plane-wave PAW DFT in our DFT code, with waves that fade out about a cutoff of 510 eV and end at 561, the one k-point (¼, ¼, ¼) and 0.01 eV of Gaussian smearing. The meta-GGA r²SCAN and the screened hybrid HSE06 each relaxed all the atoms, at a fixed lattice. The learned potential PET-MAD, which knows no charge, relaxed 84 starts near this site and proposed 21 forms. Rough neutral single points, and then the relaxed states' orbitals, suggested which charges could be stable with the Fermi level between about -0.2 and 4.5 eV on HSE06's scale below. No charge past ±4 was tried, nor past ±2 in a cell that differs from the clean one only by an O atom or an added H. r²SCAN relaxed the likeliest forms, and some that were built by rule, with the charge +3, +2, +1, 0, −1, −2 or −3. In each charge that it held, it also relaxed any new form among the lowest two that another learned potential found from those forms and 32 or more distortions. That search had two rounds, whose starts and forms are counted together, repeats included. The second had more and other distortions, and handed up to twice as many forms to r²SCAN. HSE06 relaxed the lowest of them and further starts, with the charge +3, +2, +1, 0 or −1. Each charge's lowest state was then solved again, in every functional, with a free spin and a search for lower electronic states. A charge counts only if it stays at the defect. Its periodic images are removed by this study's own solution of Komsa and Pasquarello's model, with a Gaussian charge and a fitted dipole between layers of calculated permittivity, lined up at the far atoms. As a check, HSE06 relaxed each state again in a cell of twice the area, without that search. A layer's band edges are calculated apart, in the same functional on a k-mesh, and lined up by the potential at its inner atoms. They are the bulk material's, and lack a thin layer's confinement, though a monolayer's are those of the lone sheet. A crystal's have r²SCAN's shift from spin–orbit coupling, which nothing else has, and a glass's lie in the tails of its bands. No energy has vibrations or temperature.", "known_errors": "Against 10 measured levels of dangling bonds at Si and SiC under SiO₂, HSE06 was 0.58 eV off on average (28% of the gap). That failed our check, as it did no better between like cases than predicting no change. On Si its +1/0 levels were on average 0.31 eV too low (28%), and its 0/−1 levels 0.13 eV too high (12%). On SiC those of a C adatom over a second-layer C, which may not be the measured centre, were 2.01 eV too high (62%). Against 46 measured levels of main-group defects in bulk crystals, placed in the middle of such stacks' channels, HSE06 gave a value for 43, and was 0.13 eV off on average (7% of the gap). That missed our marks, but beat predicting no change between like cases. Against 24 measured levels of transition metals placed likewise, HSE06 was 0.18 eV off on average (13% of the gap). That passed our check. Against 9 measured levels in insulators, which are less surely assigned, HSE06 gave a value for 7, and was 0.54 eV off on average (8% of the insulator's calculated gap), mostly too low. That missed our marks, but beat predicting no change between like cases. Against 36 measured valence offsets at insulators, HSE06 was 0.73 eV off on average (36% of their size), mostly too low. That missed our marks, but beat predicting no change between like cases. HSE06's isotropic hyperfine couplings were a median of 22% from 9 measured ones. That missed our marks, but beat predicting no change between like cases. A 4×4 k-mesh moved r²SCAN's formation energies of seven defects by up to 0.03 eV (about 1%) in a stack on Si that is 12 Å wide, and a Si vacancy's by 0.18 eV (about 5%) in one of 11 Å. The search for forms had one round unless the method says two, and it can miss a lower one, above all in a glass. After one round, a harder search put some charge over 0.1 eV lower in r²SCAN in 18 of 70 random defects, by 0.55 eV on average (19% of those formation energies) and up to 1.3. After two, a third round did so in 8 of 50 others, by 0.47 eV on average (23% of those formation energies) and up to 1.0. A state with fewer than two unpaired electrons had our DFT code's light search for lower electronic states, and its standard one lowered none of 180 such states. In 139 defects, VASP's r²SCAN levels on the same structures differed by 0.02 eV on average (0.8% of the first layer's HSE06 gap).", "notes": ["In HSE06 these atoms have left their sites in the clean stack, by up to 1.9 Å: in charge +3, O75 and O234; in charge +2, O234. The energies and levels of such a charge include that rearrangement.", "In HSE06's charge +3 the atoms that have moved or rebonded reach nearly or right across the cell, so that form may need its own periodic images. A cell of twice the area gave no check of it.", "In a cell of twice the area, charge −1 didn't stay at the defect or gave no result, so it may be bound only by the small cell.", "A level within about 1 eV of an edge of amorphous InGa₃Zn₂O₈ may be that of a carrier which the glass traps by itself, beside the defect.", "In HSE06 the valence band of amorphous HfO₂ reaches into the gap of amorphous InGa₃Zn₂O₈, to 0.09 eV, so a level or a Fermi level under that lies in that band.", "At a level outside the gap of amorphous InGa₃Zn₂O₈, one of the two charges would in time give its carrier to those bands. It stays at the defect here, since this thin cell's gap is wider or its own atoms hold it."], "conventions": "Edges, levels and orbitals count from each functional's own valence edge of amorphous InGa₃Zn₂O₈, where that layer comes nearest to the defect. A formation energy has the Fermi level there, and exchanges atoms with bcc W and α-Ga. A solid element has its r²SCAN structure, a dense k-mesh, and no spin unless it's Cr, Mn, Fe, Co or Ni. A hybrid's energy for a metal is a doubtful zero, as the program often warned there of an unstable state, and its search lowered Co and Ni by 0.1 to 0.3 eV an atom. Atoms keep their numbers in the clean stack. The near atoms' places count from the defect's centre, with z across the layers. Each is at its periodic image nearest that, so a bond may cross the cell's edge. An IAO charge is an atom's charge in our DFT code's intrinsic atomic orbitals. A distortion includes any shift of whole layers against each other, which so small a cell can exaggerate.", "the_site_in_the_clean_stack_in_HSE06": {"atoms": [{"atom": "Ga31", "bonds_angstrom": ["O 1.819", "O 1.852", "O 1.877", "O 1.899"], "bond_angles_degrees": [87.9, 105.3, 109.9, 112.6, 117.7, 122.5], "iao_charge": 1.08}]}, "band_edges_eV": {"HSE06": {"amorphous InGa₃Zn₂O₈": {"valence": 0.0, "conduction": 2.86}, "amorphous HfO₂": {"valence": 0.09, "conduction": 5.64}}, "HISS": {"amorphous InGa₃Zn₂O₈": {"valence": 0.0, "conduction": 3.81}, "amorphous HfO₂": {"valence": 0.16, "conduction": 6.52}}, "TASK": {"amorphous InGa₃Zn₂O₈": {"valence": 0.0, "conduction": 2.71}, "amorphous HfO₂": {"valence": -0.07, "conduction": 5.25}}, "r²SCAN": {"amorphous InGa₃Zn₂O₈": {"valence": 0.0, "conduction": 1.71}, "amorphous HfO₂": {"valence": -0.05, "conduction": 4.39}}}, "lowest held charges as the Fermi level rises through the gap of amorphous InGa₃Zn₂O₈": {"HSE06": ["+3", "+2"], "HISS": ["+3", "+2"], "TASK": ["+3", "+2"], "r²SCAN": ["+3"]}, "charge_transition_levels": [{"charges": "+3/+2", "eV": {"HSE06": 2.8, "HISS": 3.3, "TASK": 2.05, "r²SCAN": 2.02}, "against amorphous InGa₃Zn₂O₈": {"in the gap": ["HSE06", "HISS", "TASK"], "over the conduction edge": ["r²SCAN"]}, "in_HSE06": {"both_charges_can_be_the_lowest": true, "note": "The two charges differ in their bonds, so the distortion and any relaxation energy include that rebonding, which may have a barrier.", "from the edges of amorphous InGa₃Zn₂O₈, eV": {"over_valence": 2.8, "under_conduction": 0.06}, "from the edges of amorphous HfO₂, eV": {"over_valence": 2.71, "under_conduction": 2.84}, "at the fixed atoms of charge +2": {"vertical_level_eV": 1.44, "relaxation_energy_eV": 1.36}}}, {"charges": "+2/+1", "eV": {"HSE06": 3.65, "HISS": 4.42, "TASK": 3.01, "r²SCAN": 2.62}, "against amorphous InGa₃Zn₂O₈": {"over the conduction edge": ["HSE06", "HISS", "TASK", "r²SCAN"]}, "in_HSE06": {"both_charges_can_be_the_lowest": false, "mass_weighted_distortion_angstrom_root_u": 17.5, "note": "The two charges differ in their bonds, so the distortion and any relaxation energy include that rebonding, which may have a barrier.", "from the edges of amorphous InGa₃Zn₂O₈, eV": {"over_valence": 3.65, "under_conduction": -0.79}, "from the edges of amorphous HfO₂, eV": {"over_valence": 3.56, "under_conduction": 1.99}, "at the fixed atoms of charge +1": {"vertical_level_eV": 1.36, "relaxation_energy_eV": 2.29}, "eV in a cell of twice the area": 3.67}}, {"charges": "+2/0", "eV": {"HSE06": 3.46, "HISS": 4.1, "TASK": 2.8, "r²SCAN": 2.52}, "against amorphous InGa₃Zn₂O₈": {"over the conduction edge": ["HSE06", "HISS", "TASK", "r²SCAN"]}, "in_HSE06": {"both_charges_can_be_the_lowest": true, "mass_weighted_distortion_angstrom_root_u": 18.4, "note": "The two charges differ in their bonds, so the distortion and any relaxation energy include that rebonding, which may have a barrier.", "from the edges of amorphous InGa₃Zn₂O₈, eV": {"over_valence": 3.46, "under_conduction": -0.6}, "from the edges of amorphous HfO₂, eV": {"over_valence": 3.37, "under_conduction": 2.19}, "eV in a cell of twice the area": 3.44}}, {"charges": "+1/0", "eV": {"HSE06": 3.27, "HISS": 3.78, "TASK": 2.6, "r²SCAN": 2.43}, "against amorphous InGa₃Zn₂O₈": {"over the conduction edge": ["HSE06", "r²SCAN"], "in the gap": ["HISS", "TASK"]}, "in_HSE06": {"both_charges_can_be_the_lowest": false, "mass_weighted_distortion_angstrom_root_u": 3.6, "from the edges of amorphous InGa₃Zn₂O₈, eV": {"over_valence": 3.27, "under_conduction": -0.41}, "from the edges of amorphous HfO₂, eV": {"over_valence": 3.18, "under_conduction": 2.38}, "at the fixed atoms of charge 0": {"vertical_level_eV": 2.12, "relaxation_energy_eV": 1.14}, "eV in a cell of twice the area": 3.22}}, {"charges": "0/−1", "eV": {"HSE06": 4.2, "HISS": 5.05, "TASK": 3.53}, "against amorphous InGa₃Zn₂O₈": {"over the conduction edge": ["HSE06", "HISS", "TASK"]}, "in_HSE06": {"both_charges_can_be_the_lowest": true, "note": "The two charges differ in their bonds, so the distortion and any relaxation energy include that rebonding, which may have a barrier.", "from the edges of amorphous InGa₃Zn₂O₈, eV": {"over_valence": 4.2, "under_conduction": -1.34}, "from the edges of amorphous HfO₂, eV": {"over_valence": 4.11, "under_conduction": 1.45}, "at the fixed atoms of charge −1": {"vertical_level_eV": 2.86, "relaxation_energy_eV": 1.34}}}], "U = E(q+1) + E(q−1) − 2E(q), in eV, by q": {"+2": {"HSE06": 0.85, "HISS": 1.11, "TASK": 0.95, "r²SCAN": 0.59}, "+1": {"HSE06": -0.39, "HISS": -0.64, "TASK": -0.41, "r²SCAN": -0.19}, "0": {"HSE06": 0.93, "HISS": 1.27, "TASK": 0.93}}, "charge_states": [{"charge": "+3", "formation_energy_eV": {"HSE06": -7.09, "HISS": -8.81, "r²SCAN": -4.56}, "in_HSE06": {"net_spin_moment_mu_B": 0, "atoms": [{"atom": "W261", "bonds_angstrom": {"O207": 1.762, "O75": 1.868, "O233": 1.872, "O62": 1.886, "O234": 1.906, "O203": 2.277}, "iao_charge": 2.04}, {"atom": "Ga6", "bonds_angstrom": {"O118": 1.818, "O93": 1.89, "O234": 1.935, "O203": 1.975, "O240": 2.077}, "iao_charge": 1.1, "iao_charge_in_the_clean_stack": 1.07}, {"atom": "O75", "bonds_angstrom": {"W261": 1.868, "In32": 2.079, "Hf152": 2.289}, "bond_angles_degrees": [102.7, 106.2, 151.1], "iao_charge": -0.74, "iao_charge_in_the_clean_stack": -0.74}, {"atom": "Ga7", "bonds_angstrom": {"O74": 1.853, "O133": 1.917, "O224": 1.92, "O225": 1.981, "O233": 2.215}, "iao_charge": 1.08, "iao_charge_in_the_clean_stack": 1.06}, {"atom": "O107", "bonds_angstrom": {"Ga10": 1.858, "Ga13": 2.001, "Hf152": 2.152}, "bond_angles_degrees": [94.4, 110.7, 143.5], "iao_charge": -0.79, "iao_charge_in_the_clean_stack": -0.79}, {"atom": "Ga10", "bonds_angstrom": {"O222": 1.825, "O203": 1.834, "O107": 1.858, "O133": 1.866}, "bond_angles_degrees": [89.8, 97.7, 102.9, 108.1, 119.7, 136.3], "iao_charge": 1.08, "iao_charge_in_the_clean_stack": 1.09}, {"atom": "O233", "bonds_angstrom": {"W261": 1.872, "Hf152": 2.212, "Ga7": 2.215}, "bond_angles_degrees": [91.6, 105.5, 160.8], "iao_charge": -0.72, "iao_charge_in_the_clean_stack": -0.77}, {"atom": "Ga13", "bonds_angstrom": {"O102": 1.851, "O206": 1.912, "O110": 1.923, "O107": 2.001, "O222": 2.027}, "iao_charge": 1.05, "iao_charge_in_the_clean_stack": 1.02}], "new_bonds_angstrom": {"Ga7–O233": 2.22, "Ga27–O234": 1.96, "Ga35–O186": 2.1, "Ga35–O230": 1.94, "Zn54–O96": 2.09, "O62–W261": 1.89, "O75–Hf152": 2.29, "O75–W261": 1.87, "O106–Hf162": 2.5, "O203–W261": 2.28, "O207–W261": 1.76, "O233–W261": 1.87, "O234–W261": 1.91}, "broken_bonds_angstrom": {"Ga6–O75": 3.07, "Ga7–O107": 2.66, "Ga10–O233": 2.46, "Ga13–O231": 2.63, "Ga27–O75": 3.74, "Ga35–O62": 2.57, "Ga35–O234": 3.52, "Ga40–O123": 2.52, "Zn44–O230": 3.01, "Zn50–O103": 3.12, "Zn52–O96": 2.34, "Zn54–O234": 3.7, "O125–Hf155": 2.96, "Hf151–O207": 3.26}, "largest_move_of_a_host_atom_angstrom": {"within 5 Å": 1.94, "beyond": 0.79}, "localised_orbitals": [{"eV": 3.6, "spin": "both", "filling": 0.0, "share_on_the_near_atoms": 0.79, "largest_shares": {"W261": 0.46}}, {"eV": 4.35, "spin": "both", "filling": 0.0, "share_on_the_near_atoms": 0.59, "largest_shares": {"W261": 0.32, "O207": 0.08, "O75": 0.06}}, {"eV": 4.44, "spin": "both", "filling": 0.0, "share_on_the_near_atoms": 0.53, "largest_shares": {"W261": 0.25, "O207": 0.08, "O233": 0.04}}], "included_correction_for_periodic_images_eV": 0.49, "near_atoms_angstrom": {"W261": [-0.26, -0.25, -0.06], "O207": [0.06, 0.74, -1.48], "O234": [-0.09, 1.03, 1.34], "O62": [1.46, -1.01, 0.1], "O75": [-2.12, -0.17, 0.15], "O233": [-0.77, -1.95, -0.68], "O203": [-0.48, -1.34, 1.93], "O238": [2.37, 1.65, -0.2], "Ga6": [-0.91, 0.31, 2.93], "O61": [-1.31, 2.98, -0.33], "Ga27": [-0.47, 2.96, 1.37], "Hf149": [1.97, 1.59, -2.25], "In38": [1.5, -2.61, 1.63], "Ga10": [-1.55, -2.76, 1.51], "Ga35": [3.36, 0.53, 0.87], "O111": [-1.88, -0.85, -2.88], "Hf152": [-2.86, -1.73, -1.35], "In32": [-3.81, 0.64, 1.03], "O133": [-0.22, -3.91, 0.89], "O240": [-0.88, 2.36, 3.25], "O93": [-2.8, 0.36, 3.08], "O107": [-2.95, -3.08, 0.33], "Ga7": [-0.85, -4.15, -0.91], "O224": [-1.8, -3.38, -2.39], "O118": [-0.45, -0.1, 4.64], "O222": [-2.47, -3.62, 2.82], "O74": [0.41, -5.41, -1.39], "Ga13": [-4.17, -3.82, 1.73], "O225": [-2.21, 5.43, -1.15], "O110": [5.15, -3.69, 0.82], "O206": [-4.94, -3.23, 3.38], "O102": [-4.18, 5.33, 1.7]}}, "higher_forms_without_the_electronic_search": {"HSE06": [{"eV_higher": 0.12, "net_spin_moment_mu_B": 0, "new_bonds_angstrom": {"Ga27–O234": 2.01, "Ga35–O186": 2.16, "Ga35–O230": 1.95, "Zn54–O96": 2.12, "O62–W261": 1.96, "O75–W261": 1.79, "O106–Hf162": 2.56, "O203–W261": 2.29, "O207–W261": 1.78, "O233–W261": 1.86, "O234–W261": 1.93}, "broken_bonds_angstrom": {"Ga6–O75": 2.79, "Ga7–O107": 2.73, "Ga13–O231": 2.59, "Ga27–O75": 3.04, "Ga35–O62": 2.64, "Ga35–O234": 3.19, "Zn44–O230": 2.94, "Zn50–O103": 3.04, "Zn54–O234": 3.42, "O125–Hf155": 2.95, "Hf151–O207": 3.23}}], "r²SCAN": [{"eV_higher": 0.13, "net_spin_moment_mu_B": 0, "new_bonds_angstrom": {"Ga27–O234": 2.04, "Ga35–O186": 2.19, "Ga35–O230": 1.95, "Zn54–O96": 2.12, "O62–W261": 1.96, "O75–W261": 1.81, "O106–Hf162": 2.58, "O203–W261": 2.32, "O207–W261": 1.79, "O233–W261": 1.87, "O234–W261": 1.92}, "broken_bonds_angstrom": {"Ga6–O75": 2.71, "Ga7–O107": 2.58, "Ga13–O231": 2.53, "Ga27–O75": 2.93, "Ga35–O62": 2.65, "Ga35–O234": 3.1, "Zn44–O230": 2.91, "Zn50–O103": 3.04, "Zn54–O234": 3.37, "O125–Hf155": 2.9, "Hf151–O207": 3.19}}, {"eV_higher": 1.07, "net_spin_moment_mu_B": 0, "new_bonds_angstrom": {"O62–W261": 1.83, "O75–W261": 1.86, "O106–Hf162": 2.7, "O203–W261": 2.44, "O207–W261": 1.76, "O233–W261": 1.85, "O238–W261": 2.07}, "broken_bonds_angstrom": {"Ga10–O233": 2.47, "In32–O75": 2.98, "Ga35–O62": 3.19, "Zn46–O238": 3.16, "Hf151–O207": 2.91}}, {"eV_higher": 1.14, "net_spin_moment_mu_B": 0, "new_bonds_angstrom": {"In32–O233": 2.25, "O62–W261": 1.78, "O75–W261": 1.83, "O111–W261": 1.97, "O207–W261": 1.79, "O233–W261": 1.97}, "broken_bonds_angstrom": {"In32–O75": 3.08, "Ga35–O62": 2.89, "Hf151–O207": 3.06}}]}}, {"charge": "+2", "formation_energy_eV": {"HSE06": -4.29, "HISS": -5.51, "r²SCAN": -2.53}, "in_HSE06": {"net_spin_moment_mu_B": 1, "atoms": [{"atom": "W261", "bonds_angstrom": {"O207": 1.763, "O233": 1.915, "O75": 1.938, "O62": 1.982, "O234": 1.992, "O203": 2.41}, "iao_charge": 1.84}, {"atom": "Ga27", "bonds_angstrom": {"O81": 1.878, "O61": 1.881, "O240": 1.962, "O181": 1.964}, "bond_angles_degrees": [85.0, 92.3, 92.9, 107.1, 111.4, 141.5], "iao_charge": 1.04, "iao_charge_in_the_clean_stack": 1.04}, {"atom": "O75", "bonds_angstrom": {"W261": 1.938, "Ga6": 2.049, "In32": 2.052}, "bond_angles_degrees": [94.6, 108.3, 133.3], "iao_charge": -0.75, "iao_charge_in_the_clean_stack": -0.74}, {"atom": "Zn49", "bonds_angstrom": {"O228": 1.979, "O96": 1.982, "O110": 1.995, "O215": 2.278}, "bond_angles_degrees": [83.5, 88.9, 110.0, 117.5, 120.9, 125.6], "iao_charge": 1.49, "iao_charge_in_the_clean_stack": 1.47}, {"atom": "O98", "bonds_angstrom": {"Hf169": 2.096, "In38": 2.131, "Hf148": 2.278}, "bond_angles_degrees": [87.3, 103.5, 147.2], "iao_charge": -0.9, "iao_charge_in_the_clean_stack": -0.99}, {"atom": "Zn50", "bonds_angstrom": {"O230": 1.949, "O96": 1.949, "O125": 2.008, "O70": 2.178}, "bond_angles_degrees": [85.5, 87.2, 89.2, 115.8, 120.2, 142.4], "iao_charge": 1.49, "iao_charge_in_the_clean_stack": 1.49}, {"atom": "O103", "bonds_angstrom": {"Ga1": 1.8, "Ga35": 1.861, "Zn54": 1.965}, "bond_angles_degrees": [110.8, 112.3, 136.0], "iao_charge": -0.93, "iao_charge_in_the_clean_stack": -0.95}, {"atom": "Zn52", "bonds_angstrom": {"O102": 1.918, "O215": 1.951, "O124": 2.09, "O220": 2.253}, "bond_angles_degrees": [84.3, 86.5, 98.9, 114.7, 117.4, 145.7], "iao_charge": 1.51, "iao_charge_in_the_clean_stack": 1.5}], "new_bonds_angstrom": {"Zn49–O215": 2.28, "Zn52–O124": 2.09, "Zn52–O220": 2.25, "Zn54–O96": 2.05, "O62–W261": 1.98, "O75–W261": 1.94, "O203–W261": 2.41, "O207–W261": 1.76, "O233–W261": 1.91, "O234–W261": 1.99}, "broken_bonds_angstrom": {"Ga27–O75": 2.41, "Zn49–O98": 3.01, "Zn50–O103": 2.71, "Zn52–O96": 2.67, "Zn54–O234": 3.17, "Hf151–O207": 3.12}, "largest_move_of_a_host_atom_angstrom": {"within 5 Å": 1.19, "beyond": 0.78}, "hirshfeld_spins": {"W261": 0.75}, "hyperfine_couplings_MHz": [{"atom": "W261", "isotope": "W-183", "isotropic": -143.6, "principal_values": [-212.9, -114.0, -103.9]}, {"atom": "Ga35", "isotope": "Ga-69", "isotropic": 192.1, "principal_values": [189.9, 190.6, 195.6]}, {"atom": "O233", "isotope": "O-17", "isotropic": -1.6, "principal_values": [-22.1, 8.1, 9.2]}, {"atom": "O75", "isotope": "O-17", "isotropic": -4.2, "principal_values": [-12.4, -0.2, 0.0]}], "localised_orbitals": [{"eV": 1.86, "spin": "up", "filling": 1.0, "share_on_the_near_atoms": 0.92, "largest_shares": {"W261": 0.57, "O233": 0.11}}, {"eV": 4.65, "spin": "down", "filling": 0.0, "share_on_the_near_atoms": 0.6, "largest_shares": {"W261": 0.36}}, {"eV": 4.65, "spin": "up", "filling": 0.0, "share_on_the_near_atoms": 0.77, "largest_shares": {"W261": 0.43, "O207": 0.13}}, {"eV": 4.96, "spin": "down", "filling": 0.0, "share_on_the_near_atoms": 0.71, "largest_shares": {"W261": 0.4, "O207": 0.11}}], "included_correction_for_periodic_images_eV": 0.19, "near_atoms_angstrom": {"W261": [-0.16, 0.1, 0.05], "O207": [0.06, 0.89, -1.51], "O62": [1.56, -0.88, 0.04], "O233": [-1.34, -1.38, -0.24], "O234": [0.7, 1.03, 1.59], "O75": [-1.62, 0.89, 1.05], "O203": [-0.34, -1.28, 2.02], "Ga35": [2.54, 0.58, 1.2], "Ga6": [-0.89, 0.35, 2.88], "O238": [2.51, 1.75, -0.25], "Ga10": [-1.53, -2.55, 1.36], "O61": [-1.23, 3.05, -0.35], "Ga27": [-0.49, 3.0, 1.38], "In38": [1.54, -2.6, 1.49], "Hf149": [2.05, 1.63, -2.29], "Hf169": [2.6, -1.86, -1.57], "O111": [-1.85, -1.02, -2.91], "In32": [-3.65, 0.58, 1.05], "O240": [-0.88, 2.38, 3.2], "O81": [1.17, 3.87, 1.29], "O98": [2.41, -3.48, -0.25], "O103": [3.39, 1.63, 2.47], "O70": [-3.84, 2.65, 1.77], "Zn54": [2.52, 3.38, 2.7], "O181": [-1.47, 4.68, 1.66], "O230": [5.36, 0.84, 0.5], "O228": [2.2, -4.39, 2.55], "Hf148": [2.11, -4.8, -2.08], "O125": [-4.76, 3.08, -0.89], "O96": [4.0, 4.12, 1.48], "Zn50": [5.21, 2.76, 0.8], "Ga1": [4.64, 1.37, 3.74], "O110": [5.07, -3.55, 0.94], "Zn49": [3.98, -4.93, 1.87], "O220": [-2.95, 4.72, 4.18], "O102": [-4.17, 5.44, 1.68], "O124": [-5.04, 2.68, 4.19], "Zn52": [-4.95, 4.5, 3.16], "O215": [4.52, 5.39, 3.98]}}, "change of HSE06's formation energy in a cell of twice the area, eV": 0.0, "higher_forms_without_the_electronic_search": {"r²SCAN": [{"eV_higher": 0.25, "net_spin_moment_mu_B": 1, "new_bonds_angstrom": {"Ga27–O234": 2.04, "Ga35–O230": 2.12, "Zn49–O215": 2.21, "Zn52–O220": 2.21, "Zn54–O96": 2.08, "O62–W261": 2.01, "O75–W261": 1.94, "O203–W261": 2.38, "O207–W261": 1.78, "O233–W261": 1.95, "O234–W261": 1.96}, "broken_bonds_angstrom": {"Ga27–O75": 2.51, "Ga35–O234": 2.6, "Zn44–O230": 2.67, "Zn49–O98": 3.06, "Zn50–O103": 2.97, "Zn52–O96": 2.7, "Zn54–O234": 3.02, "Hf151–O207": 3.12}}, {"eV_higher": 0.34, "net_spin_moment_mu_B": 1, "new_bonds_angstrom": {"Ga36–O102": 2.25, "Zn49–O215": 2.14, "O62–W261": 1.82, "O75–W261": 1.93, "O203–W261": 2.32, "O207–W261": 1.86, "O233–W261": 1.99, "O238–W261": 2.1}, "broken_bonds_angstrom": {"In32–O75": 2.69, "Ga35–O62": 3.12, "In38–O123": 2.75, "Zn46–O238": 3.2, "Zn49–O98": 3.07}}, {"eV_higher": 0.48, "net_spin_moment_mu_B": 1, "new_bonds_angstrom": {"O62–W261": 1.83, "O75–W261": 1.92, "O203–W261": 2.36, "O207–W261": 1.85, "O233–W261": 1.97, "O238–W261": 2.12}, "broken_bonds_angstrom": {"Ga35–O62": 3.04, "Zn46–O238": 2.98}}]}}, {"charge": "+1", "formation_energy_eV": {"HSE06": -0.64, "HISS": -1.09, "r²SCAN": 0.08}, "in_HSE06": {"net_spin_moment_mu_B": 0, "atoms": [{"atom": "W261", "bonds_angstrom": {"O207": 1.772, "O62": 1.811, "O233": 1.967, "O75": 2.019, "O203": 2.231, "Ga35": 2.902}, "iao_charge": 1.59}, {"atom": "Ga6", "bonds_angstrom": {"O118": 1.833, "O234": 1.862, "O75": 1.937, "O240": 2.056, "O203": 2.077}, "iao_charge": 1.08, "iao_charge_in_the_clean_stack": 1.07}, {"atom": "O93", "bonds_angstrom": {"In24": 2.118, "In32": 2.128, "In37": 2.158}, "bond_angles_degrees": [100.6, 101.0, 137.3], "iao_charge": -0.86, "iao_charge_in_the_clean_stack": -0.83}, {"atom": "In32", "bonds_angstrom": {"O230": 2.107, "O93": 2.128, "O70": 2.224, "O233": 2.25, "O231": 2.269, "O75": 2.432}, "iao_charge": 1.16, "iao_charge_in_the_clean_stack": 1.19}, {"atom": "O192", "bonds_angstrom": {"Hf155": 2.076, "Hf152": 2.085, "Hf151": 2.117}, "bond_angles_degrees": [101.5, 107.1, 126.1], "iao_charge": -0.78, "iao_charge_in_the_clean_stack": -0.81}, {"atom": "Ga35", "bonds_angstrom": {"O234": 1.866, "O238": 1.875, "O103": 2.005, "O134": 2.006, "W261": 2.902}, "iao_charge": 0.85, "iao_charge_in_the_clean_stack": 1.01}, {"atom": "O62", "bonds_angstrom": {"W261": 1.811, "Hf169": 2.116, "In38": 2.244}, "bond_angles_degrees": [105.1, 112.1, 142.8], "iao_charge": -0.67, "iao_charge_in_the_clean_stack": -0.78}, {"atom": "Hf151", "bonds_angstrom": {"O200": 1.928, "O100": 1.993, "O106": 2.062, "O111": 2.103, "O192": 2.117}, "iao_charge": 1.54, "iao_charge_in_the_clean_stack": 1.57}], "new_bonds_angstrom": {"In32–O233": 2.25, "Ga35–W261": 2.9, "O62–W261": 1.81, "O75–W261": 2.02, "O203–W261": 2.23, "O207–W261": 1.77, "O233–W261": 1.97}, "broken_bonds_angstrom": {"Ga6–O93": 2.66, "In32–O192": 2.69, "Ga35–O62": 2.8, "Hf151–O207": 3.26}, "largest_move_of_a_host_atom_angstrom": {"within 5 Å": 0.63, "beyond": 0.27}, "localised_orbitals": [{"eV": 1.66, "spin": "both", "filling": 1.0, "share_on_the_near_atoms": 0.9, "largest_shares": {"W261": 0.45, "Ga35": 0.09, "O238": 0.08}}, {"eV": 4.1, "spin": "both", "filling": 0.0, "share_on_the_near_atoms": 0.82, "largest_shares": {"W261": 0.45, "O62": 0.11, "O207": 0.07}}, {"eV": 4.79, "spin": "both", "filling": 0.0, "share_on_the_near_atoms": 0.62, "largest_shares": {"W261": 0.34, "O207": 0.09, "O62": 0.06}}], "included_correction_for_periodic_images_eV": 0.07, "near_atoms_angstrom": {"W261": [-0.04, -0.11, -0.05], "O207": [0.17, 1.03, -1.38], "O62": [1.29, -1.31, -0.33], "O75": [-0.97, 1.14, 1.23], "O233": [-1.83, -0.9, 0.19], "O203": [-0.09, -1.23, 1.88], "Ga35": [2.38, 0.64, 1.37], "Ga6": [-0.35, 0.53, 2.96], "O238": [2.56, 1.68, -0.18], "Ga10": [-1.45, -2.5, 1.44], "O111": [-1.58, -0.99, -2.8], "Ga27": [-0.61, 3.05, 1.3], "O61": [-1.39, 3.06, -0.44], "In38": [1.6, -2.66, 1.44], "O234": [1.45, 0.98, 2.95], "Hf149": [2.11, 1.64, -2.26], "In32": [-3.31, 0.5, 1.13], "Hf152": [-2.79, -1.9, -1.45], "Hf169": [2.73, -1.93, -1.75], "O134": [3.09, -1.15, 1.95], "O192": [-3.55, 0.04, -1.51], "Hf151": [-2.54, 0.84, -3.19], "O240": [-0.86, 2.49, 3.31], "O93": [-3.0, 0.43, 3.24], "O100": [-1.57, 2.55, -3.51], "O118": [-0.59, -0.18, 4.63], "O231": [-4.15, -1.55, 1.62], "O103": [3.77, 1.84, 2.17], "O70": [-3.71, 2.63, 1.65], "O230": [-5.29, 0.65, 0.43], "In37": [-2.97, 2.53, 3.71], "O200": [-2.88, 0.1, -4.94], "Hf155": [5.45, 0.57, -1.69], "In24": [-4.15, -1.28, 3.75], "O106": [-4.48, 1.48, -3.43]}}, "change of HSE06's formation energy in a cell of twice the area, eV": 0.02, "higher_forms_without_the_electronic_search": {"HSE06": [{"eV_higher": 0.08, "net_spin_moment_mu_B": 0, "new_bonds_angstrom": {"Ga35–W261": 2.68, "O62–W261": 1.82, "O75–W261": 1.92, "O203–W261": 2.34, "O207–W261": 1.89, "O233–W261": 2.0, "O238–W261": 2.35}, "broken_bonds_angstrom": {"Ga35–O62": 2.86}}], "r²SCAN": [{"eV_higher": 0.02, "net_spin_moment_mu_B": 2, "new_bonds_angstrom": {"O62–W261": 1.93, "O75–W261": 1.97, "O203–W261": 2.41, "O207–W261": 1.87, "O233–W261": 2.05, "O238–W261": 2.24}, "broken_bonds_angstrom": {"Ga35–O62": 2.78, "Zn46–O238": 2.67}}, {"eV_higher": 0.05, "net_spin_moment_mu_B": 0, "new_bonds_angstrom": {"Ga35–W261": 2.67, "Zn49–O215": 2.25, "O62–W261": 1.81, "O75–W261": 1.95, "Hf169–O208": 2.71, "O203–W261": 2.34, "O207–W261": 1.88, "O233–W261": 1.99, "O238–W261": 2.39}, "broken_bonds_angstrom": {"Ga35–O62": 2.88, "In38–O123": 2.79, "Zn49–O98": 2.97}}]}}, {"charge": "0", "formation_energy_eV": {"HSE06": 2.63, "HISS": 2.69, "r²SCAN": 2.51}, "in_HSE06": {"net_spin_moment_mu_B": 1, "atoms": [{"atom": "W261", "bonds_angstrom": {"O207": 1.799, "O62": 1.914, "O75": 2.022, "O233": 2.044, "O203": 2.285, "Ga35": 2.695}, "iao_charge": 1.48}, {"atom": "Ga6", "bonds_angstrom": {"O118": 1.835, "O234": 1.858, "O75": 1.95, "O203": 2.046, "O240": 2.086}, "iao_charge": 1.07, "iao_charge_in_the_clean_stack": 1.07}, {"atom": "O93", "bonds_angstrom": {"In24": 2.105, "In32": 2.138, "In37": 2.145}, "bond_angles_degrees": [100.5, 100.9, 139.9], "iao_charge": -0.87, "iao_charge_in_the_clean_stack": -0.83}, {"atom": "In32", "bonds_angstrom": {"O230": 2.112, "O93": 2.138, "O70": 2.244, "O231": 2.256, "O233": 2.257, "O75": 2.365}, "iao_charge": 1.16, "iao_charge_in_the_clean_stack": 1.19}, {"atom": "O192", "bonds_angstrom": {"Hf155": 2.082, "Hf152": 2.082, "Hf151": 2.11}, "bond_angles_degrees": [101.8, 107.8, 125.7], "iao_charge": -0.78, "iao_charge_in_the_clean_stack": -0.81}, {"atom": "Ga35", "bonds_angstrom": {"O234": 1.913, "O238": 1.946, "O103": 2.082, "O134": 2.091, "W261": 2.695}, "iao_charge": 0.7, "iao_charge_in_the_clean_stack": 1.01}, {"atom": "O62", "bonds_angstrom": {"W261": 1.914, "Hf169": 2.024, "In38": 2.186}, "bond_angles_degrees": [105.8, 110.1, 141.6], "iao_charge": -0.73, "iao_charge_in_the_clean_stack": -0.78}, {"atom": "Hf151", "bonds_angstrom": {"O200": 1.937, "O100": 1.999, "O106": 2.058, "O111": 2.101, "O192": 2.11}, "iao_charge": 1.55, "iao_charge_in_the_clean_stack": 1.57}], "new_bonds_angstrom": {"In32–O233": 2.26, "Ga35–W261": 2.7, "O62–W261": 1.91, "O75–W261": 2.02, "O203–W261": 2.28, "O207–W261": 1.8, "O233–W261": 2.04}, "broken_bonds_angstrom": {"Ga6–O93": 2.76, "In32–O192": 2.71, "Ga35–O62": 2.87, "Hf151–O207": 3.19}, "largest_move_of_a_host_atom_angstrom": {"within 5 Å": 0.76, "beyond": 0.29}, "hirshfeld_spins": {"W261": 0.78}, "hyperfine_couplings_MHz": [{"atom": "In32", "isotope": "In-115", "isotropic": 499.5, "principal_values": [491.4, 492.2, 515.0]}, {"atom": "W261", "isotope": "W-183", "isotropic": -56.9, "principal_values": [-113.7, -40.9, -15.9]}, {"atom": "O62", "isotope": "O-17", "isotropic": -5.1, "principal_values": [-38.8, 11.1, 12.3]}, {"atom": "O75", "isotope": "O-17", "isotropic": -6.6, "principal_values": [-12.3, -3.9, -3.7]}], "localised_orbitals": [{"eV": 1.74, "spin": "up", "filling": 1.0, "share_on_the_near_atoms": 0.89, "largest_shares": {"W261": 0.36, "Ga35": 0.15, "O238": 0.12, "O234": 0.07}}, {"eV": 1.99, "spin": "down", "filling": 1.0, "share_on_the_near_atoms": 0.89, "largest_shares": {"W261": 0.32, "Ga35": 0.19, "O238": 0.12, "O234": 0.08}}, {"eV": 2.4, "spin": "up", "filling": 1.0, "share_on_the_near_atoms": 0.94, "largest_shares": {"W261": 0.57, "O62": 0.15}}, {"eV": 5.1, "spin": "up", "filling": 0.0, "share_on_the_near_atoms": 0.79, "largest_shares": {"W261": 0.45, "O207": 0.12}}, {"eV": 5.35, "spin": "down", "filling": 0.0, "share_on_the_near_atoms": 0.45, "largest_shares": {"W261": 0.22, "O207": 0.05}}, {"eV": 5.43, "spin": "down", "filling": 0.0, "share_on_the_near_atoms": 0.69, "largest_shares": {"W261": 0.37, "O207": 0.09}}], "included_correction_for_periodic_images_eV": 0.0, "near_atoms_angstrom": {"W261": [0.0, 0.0, 0.0], "O207": [0.23, 0.96, -1.51], "O62": [1.24, -1.41, -0.4], "O75": [-1.04, 1.16, 1.3], "O233": [-1.81, -0.93, 0.23], "O203": [-0.08, -1.21, 1.93], "Ga35": [2.25, 0.64, 1.34], "Ga6": [-0.31, 0.52, 2.99], "O238": [2.59, 1.76, -0.21], "Ga10": [-1.45, -2.46, 1.44], "O61": [-1.35, 3.03, -0.45], "O111": [-1.56, -1.02, -2.78], "In38": [1.58, -2.63, 1.38], "Ga27": [-0.61, 3.05, 1.32], "Hf149": [2.12, 1.63, -2.26], "In32": [-3.3, 0.49, 1.15], "O234": [1.48, 1.0, 3.06], "Hf152": [-2.77, -1.9, -1.43], "Hf169": [2.69, -1.91, -1.71], "O192": [-3.52, 0.04, -1.51], "O134": [3.09, -1.17, 1.95], "Hf151": [-2.49, 0.83, -3.18], "O240": [-0.86, 2.5, 3.34], "O93": [-3.06, 0.44, 3.28], "O100": [-1.55, 2.56, -3.51], "O103": [3.75, 1.83, 2.15], "O118": [-0.62, -0.18, 4.66], "O231": [-4.17, -1.54, 1.63], "O70": [-3.71, 2.63, 1.66], "O230": [-5.27, 0.64, 0.42], "In37": [-2.99, 2.54, 3.71], "O200": [-2.82, 0.08, -4.93], "Hf155": [5.48, 0.56, -1.7], "In24": [-4.19, -1.27, 3.76], "O106": [-4.42, 1.47, -3.44]}}, "change of HSE06's formation energy in a cell of twice the area, eV": -0.03, "higher_forms_without_the_electronic_search": {"HSE06": [{"eV_higher": 0.04, "net_spin_moment_mu_B": 1, "new_bonds_angstrom": {"In32–W261": 3.01, "O62–W261": 2.08, "O75–W261": 1.93, "O203–W261": 2.23, "O207–W261": 1.8, "O233–W261": 1.86}, "broken_bonds_angstrom": {"Ga10–O233": 2.44, "In32–O75": 2.74, "In32–O192": 2.67, "Ga40–O123": 2.59, "Hf151–O207": 3.13}}], "r²SCAN": [{"eV_higher": 0.06, "net_spin_moment_mu_B": 1, "new_bonds_angstrom": {"In32–W261": 3.01, "O62–W261": 2.09, "O75–W261": 1.92, "O203–W261": 2.25, "O207–W261": 1.82, "O233–W261": 1.86}, "broken_bonds_angstrom": {"Ga10–O233": 2.43, "In32–O75": 2.75, "In32–O192": 2.64, "Ga40–O123": 2.66, "Hf151–O207": 3.11}}]}}, {"charge": "−1", "formation_energy_eV": {"HSE06": 6.83, "HISS": 7.74}, "in_HSE06": {"net_spin_moment_mu_B": 0, "atoms": [{"atom": "W261", "bonds_angstrom": {"O207": 1.799, "O62": 2.031, "O233": 2.044, "O75": 2.06, "O203": 2.309, "Ga35": 2.611}, "iao_charge": 1.33}, {"atom": "Ga6", "bonds_angstrom": {"O118": 1.846, "O234": 1.876, "O240": 2.005, "O203": 2.009, "O75": 2.054}, "iao_charge": 1.03, "iao_charge_in_the_clean_stack": 1.07}, {"atom": "O93", "bonds_angstrom": {"In24": 2.073, "In37": 2.112, "In32": 2.167}, "bond_angles_degrees": [99.4, 99.9, 149.4], "iao_charge": -0.9, "iao_charge_in_the_clean_stack": -0.83}, {"atom": "In32", "bonds_angstrom": {"O230": 2.097, "O75": 2.127, "O93": 2.167, "O231": 2.192, "O70": 2.318}, "iao_charge": 1.12, "iao_charge_in_the_clean_stack": 1.19}, {"atom": "O192", "bonds_angstrom": {"Hf152": 2.071, "Hf155": 2.082, "Hf151": 2.111}, "bond_angles_degrees": [101.8, 108.1, 126.5], "iao_charge": -0.77, "iao_charge_in_the_clean_stack": -0.81}, {"atom": "Ga35", "bonds_angstrom": {"O234": 1.973, "O238": 2.002, "O103": 2.072, "O134": 2.116, "W261": 2.611}, "iao_charge": 0.65, "iao_charge_in_the_clean_stack": 1.01}, {"atom": "O62", "bonds_angstrom": {"Hf169": 1.98, "W261": 2.031, "In38": 2.147}, "bond_angles_degrees": [105.0, 110.9, 141.9], "iao_charge": -0.76, "iao_charge_in_the_clean_stack": -0.78}, {"atom": "Hf151", "bonds_angstrom": {"O200": 1.946, "O100": 2.004, "O106": 2.05, "O111": 2.094, "O192": 2.111}, "iao_charge": 1.55, "iao_charge_in_the_clean_stack": 1.57}], "new_bonds_angstrom": {"Ga35–W261": 2.61, "Ga36–O102": 2.22, "O62–W261": 2.03, "O75–W261": 2.06, "O203–W261": 2.31, "O207–W261": 1.8, "O233–W261": 2.04}, "broken_bonds_angstrom": {"Ga6–O93": 3.0, "In32–O192": 2.77, "Ga35–O62": 2.82, "Hf151–O207": 3.19}, "largest_move_of_a_host_atom_angstrom": {"within 5 Å": 0.67, "beyond": 0.31}, "localised_orbitals": [{"eV": 2.09, "spin": "both", "filling": 1.0, "share_on_the_near_atoms": 0.87, "largest_shares": {"W261": 0.26, "Ga35": 0.18, "O238": 0.13, "O234": 0.11}}, {"eV": 3.01, "spin": "both", "filling": 1.0, "share_on_the_near_atoms": 0.89, "largest_shares": {"W261": 0.5, "O62": 0.1}}, {"eV": 5.34, "spin": "both", "filling": 0.0, "share_on_the_near_atoms": 0.47, "largest_shares": {"W261": 0.21, "O207": 0.05, "Ga27": 0.03}}, {"eV": 5.66, "spin": "both", "filling": 0.0, "share_on_the_near_atoms": 0.49, "largest_shares": {"W261": 0.25, "O207": 0.06}}], "included_correction_for_periodic_images_eV": 0.04, "near_atoms_angstrom": {"W261": [0.01, 0.19, 0.11], "O207": [0.25, 0.94, -1.51], "O62": [1.26, -1.34, -0.35], "O233": [-1.65, -1.0, 0.13], "O75": [-1.34, 1.09, 1.38], "O203": [-0.05, -1.17, 1.97], "Ga35": [2.24, 0.66, 1.39], "Ga6": [-0.26, 0.53, 3.03], "Ga27": [-0.47, 2.88, 1.18], "Ga10": [-1.41, -2.43, 1.42], "O238": [2.63, 1.76, -0.24], "O61": [-1.36, 2.96, -0.52], "In38": [1.58, -2.6, 1.36], "O111": [-1.56, -1.02, -2.82], "Hf149": [2.13, 1.63, -2.25], "In32": [-3.36, 0.47, 1.21], "Hf152": [-2.75, -1.88, -1.43], "Hf169": [2.66, -1.88, -1.65], "O234": [1.57, 0.92, 3.22], "O192": [-3.51, 0.04, -1.52], "O134": [3.1, -1.18, 1.96], "Hf151": [-2.47, 0.84, -3.17], "O240": [-0.81, 2.42, 3.37], "O100": [-1.54, 2.57, -3.55], "O93": [-3.24, 0.47, 3.38], "O103": [3.75, 1.85, 2.15], "O118": [-0.66, -0.22, 4.67], "O231": [-4.17, -1.53, 1.64], "O70": [-3.82, 2.69, 1.71], "O230": [-5.3, 0.65, 0.42], "In37": [-2.96, 2.54, 3.71], "O200": [-2.8, 0.1, -4.94], "Hf155": [5.49, 0.57, -1.69], "O106": [-4.4, 1.48, -3.45], "In24": [-4.27, -1.28, 3.8]}}}], "charges_tried_and_not_held": {"r²SCAN": {"−1": "an electron lay in the stack's own empty states, wholly or in part", "−2": "an electron lay in the stack's own empty states, wholly or in part", "−3": "an electron lay in the stack's own empty states, wholly or in part"}}, "agreement_of_the_functionals": {"formation_energies_of_one_sign": "4 of 5"}, "run_times": ["r²SCAN relaxation in our DFT code (260 atoms): 227 s on 16 vCPUs (AMD EPYC).", "search of the defect's forms with the learned potential PET-MAD, 2 runs (260 atoms): 526 to 722 s each on 16 vCPUs (AMD EPYC, Intel Xeon).", "r²SCAN single point with a search for lower states in our DFT code (260 atoms): 201 s on 32 vCPUs (AMD EPYC).", "r²SCAN rough single points on the proposed forms in our DFT code, 6 runs (260 atoms): 279 to 447 s each on 16 vCPUs (AMD EPYC 9755, Intel Xeon, Intel Xeon 6975P-C).", "r²SCAN relaxation in our DFT code, 43 runs (260 atoms): 17 to 45 s each on one H100.", "relaxations with a learned potential, and not DFT, 8 runs (260 atoms): 6 to 15 s each on one shared H100.", "r²SCAN single point with a search for lower states in our DFT code, 4 runs (260 atoms): 19 to 34 s each on one H100.", "HSE06 relaxation in our DFT code, 2 runs (260 atoms): 405 to 936 s each on 32 vCPUs (AMD EPYC, AMD EPYC 9755).", "HSE06 single point with a search for lower states in our DFT code (260 atoms): 1,134 s on 32 vCPUs (AMD EPYC).", "HSE06 relaxation in our DFT code, 12 runs (260 to 520 atoms): 27 to 237 s each on one H100.", "HSE06 single point with a search for lower states in our DFT code, 9 runs (260 atoms): 63 to 156 s each on one H100.", "HISS single point with a search for lower states in our DFT code, 5 runs (260 atoms): 84 to 290 s each on one H100.", "HISS single point with a search for lower states in our DFT code (260 atoms): 1,857 s on 32 vCPUs (Intel Xeon).", "TASK single point with a search for lower states in our DFT code, 5 runs (260 atoms): 19 to 41 s each on one H100.", "TASK single point with a search for lower states in our DFT code (260 atoms): 219 s on 32 vCPUs (AMD EPYC).", "HSE06 relaxation in our DFT code (520 atoms): 54 s on one H200."]}